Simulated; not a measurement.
{"material": "amorphous Ge₅₀Sn₁₂Te₃₈", "nominal_atomic_percent": {"Ge": 50.0, "Sn": 12.0, "Te": 38.0}, "how_its_cells_were_made": "A learned potential (a NEP) cooled 6 melts of about 100 atoms (starting temperature 1200 K) at 0.7 K/ps, under 0.3 GPa, and another, PET-MAD, annealed them. VASP, in r²SCAN+rVV10 without spin, then relaxed each glass's atoms and volume at 0 K. The melts were cooled under a load, which was chosen to bring six trial glasses near their measured densities. So fast a quench leaves more disorder than a real glass has, and the composition may really crystallise or unmix.", "cells": 6, "density": {"method": "The volume that VASP's r²SCAN+rVV10 gave after the learned potential's quench.", "known_error": "It was about 4% under the measured density in 32 chalcogenide glasses and films.", "g_per_cm3": 5.62}, "thermal_conductivity": {"method": "Calculated by the harmonic theory of Allen and Feldman, in r²SCAN+rVV10 without spin, by our plane-wave PAW DFT code. That relaxed each cell's atoms again at its volume, to 0.003 eV/Å, and found its force constants by perturbation theory, at 300 eV and Γ. They were interpolated to 4×4×4 wavevectors. The long-ranged forces of the Born charges are left out in every cell, where the filled and empty levels at that k-point, which may be a defect's, lie within 0.5 eV, and the levels there are smeared by 0.05 eV. A mode's diffusivity sums its couplings to the others by the heat flux, and we gave that sum's delta function a Gaussian's standard deviation of 0.34 to 0.36 meV, which is four spacings of the lower half of the modes. The modes have Bose–Einstein statistics, and the structure is frozen at every temperature. Anharmonicity, the long free paths of sound waves, any electrons' heat and a film's interfaces are left out.", "known_error": "It usually reads low, and it failed its check on changes. For about 35 chalcogenide glasses and films at room temperature, it gave a median of about 0.75 of the measured value, and 0.6 to 1.15 for eight in ten. Most bulk selenides read about 0.7, as did Ge₂Sb₂Te₅, the best-measured film, while one laboratory's films and two Te-rich glasses mostly read high. It followed the changes among bulk Ge–Ga–Se glasses, but among like tellurides it did worse than assuming none. Other temperatures are unchecked, and many such glasses soften or crystallise below 600 K.", "numerical_tests": "In tests on about ten chalcogenide cells, another k-point moved the value at 300 K by up to 4%, and the recommended 500 eV by about 1% at most. Leaving out the Born charges' forces lowered it by 2 to 6%. VASP's force constants, with our own sum, gave 7% more in one cell. Twice the atoms moved GeSe₂'s by −1 ± 3%.", "at_300_k_w_per_m_k": 0.183, "its_standard_error_over_the_cells": 0.003, "by_cell_at_300_k_w_per_m_k": {"1": 0.171, "2": 0.192, "3": 0.188, "4": 0.184, "5": 0.175, "6": 0.189}, "thermal_diffusivity_at_300_k_mm2_per_s": 0.134, "by_temperature_w_per_m_k": {"100 K": 0.167, "150 K": 0.176, "200 K": 0.18, "250 K": 0.182, "300 K": 0.183, "400 K": 0.184, "500 K": 0.185, "600 K": 0.185}}, "minimum_thermal_conductivity": {"method": "Cahill and Pohl's formula, for comparison, with the speeds of sound from Voigt's averages of VASP's r²SCAN+rVV10 elastic constants. For those a learned potential proposed how the ions follow a strain.", "known_error": "It reads high. For about 35 chalcogenides, the value at 300 K was a median 1.3 times the measured one, and 1.1 to 2.1 for eight in ten. Such cells' Young's moduli average about 14% under the measured ones, so the speeds are probably a little low.", "longitudinal_and_transverse_speeds_km_per_s": [2.94, 1.64], "at_300_k_w_per_m_k": 0.36, "at_high_temperature_w_per_m_k": 0.36}, "thermodynamics": {"method": "Our harmonic sums over the same r²SCAN+rVV10 modes of our DFT code, at constant volume.", "known_error": "They weren't checked against measurements. They leave out anharmonicity, expansion, the glass transition and the configurational entropy.", "heat_capacity_j_per_g_k": {"100 K": 0.19, "150 K": 0.219, "200 K": 0.232, "250 K": 0.239, "300 K": 0.243, "400 K": 0.246, "500 K": 0.248, "600 K": 0.249}, "vibrational_entropy_at_300_k_j_per_k_and_mole_of_atoms": 43.7, "zero_point_energy_mev_per_atom": 22.8}, "vibrations": {"method": "Our sums over the same harmonic r²SCAN+rVV10 modes and Allen–Feldman diffusivities of our DFT code, with the cells pooled. A participation ratio is 1 where all atoms share a mode's energy equally.", "known_error": "They weren't checked against measurements. In four cells of various glasses, VASP's wavenumbers agreed within about 5 cm⁻¹ (root mean square). So small a cell describes the lowest band poorly, and overstates a localised mode's participation ratio.", "columns": ["per cent of the modes", "their mean diffusivity in mm²/s", "per cent of the conductivity at 300 K", "their mean participation ratio at Γ"], "by_wavenumber_per_cm": {"0 to 20": [1.4, 0.672, 7.5, 0.21], "20 to 40": [8.3, 0.316, 20.3, 0.38], "40 to 60": [13.6, 0.236, 24.7, 0.46], "60 to 80": [14.6, 0.181, 20.2, 0.48], "80 to 100": [10.3, 0.119, 9.4, 0.38], "100 to 120": [6.9, 0.095, 4.9, 0.26], "120 to 140": [7.4, 0.076, 4.2, 0.26], "140 to 160": [6.2, 0.058, 2.7, 0.23], "160 to 180": [6.5, 0.045, 2.1, 0.21], "180 to 200": [6.5, 0.035, 1.6, 0.16], "200 to 220": [5.2, 0.028, 1.0, 0.14], "220 to 240": [4.2, 0.024, 0.7, 0.13], "240 to 260": [4.4, 0.015, 0.4, 0.12], "260 to 280": [3.5, 0.009, 0.2, 0.08], "280 to 300": [0.8, 0.004, 0.0, 0.05], "300 to 320": [0.1, 0.0, 0.0, 0.03]}}, "run_times": ["r²SCAN+rVV10 relaxation, perturbation theory and Allen–Feldman sums in our DFT code, 6 runs (100 atoms): 883 to 1,016 s each on 16 vCPUs (AMD EPYC)."]}